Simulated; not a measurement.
{"formula": "CaZr4Se8", "space_group": "R-3m", "property": "plasma frequency and Fermi velocity", "method": {"name": "r²SCAN+rVV10", "program": "The DFT code and BoltzTraP2 26.3.1", "known_error": "In our tests on 28 metals, its plasma frequencies missed the measured ones by 13% in the median and were mostly too high, most of all in the magnets Fe and FeSn, at 1.7 and 2.6 times the measured."}, "notes": ["BoltzTraP2 interpolated the bands from 80 irreducible k-points. The sums over the Fermi surface are at 300 K, without spin–orbit coupling. The plasma frequency is Drude's, unscreened. All electrons are taken to have one mean free path λ, which isn't calculated. Correlations that make electrons heavier are left out."], "values": {"plasma_frequency_eV": 2.96, "rms_fermi_velocity_1e5_m_per_s": 4.97, "resistivity_times_mean_free_path_1e-16_ohm_m2": 29.0, "lowest_plasma_frequency_eV": 1.35, "highest_plasma_frequency_eV": 3.5, "resistivity_times_mean_free_path_along_best_axis_1e-16_ohm_m2": 20.9, "resistivity_times_mean_free_path_along_worst_axis_1e-16_ohm_m2": 125}, "structure": {"cell": {"a": 7.549, "c": 20.448}, "sites": [["Ca", "3a", 0, 0, 0], ["Zr", "3b", 0, 0, 0.5], ["Zr", "9d", 0.5, 0, 0.5], ["Se", "6c", 0, 0, 0.2442], ["Se", "18h", 0.1636, 0.8364, 0.579]], "relaxed_in": "r²SCAN+rVV10", "starting_structure": "a calculated one from the Alexandria database"}, "ground_state": {"method": "r²SCAN+rVV10", "program": "dft", "energy_above_hull_meV_per_atom": 7, "magnetic_order": "none"}, "notes_on_the_results": {"notes": ["The plasma frequency is 3.50 eV in the ab plane and 1.35 along c, with a root mean square of 2.96. On their own k-mesh, these sums have 0.35 states per eV and atom at the Fermi level.", "The resistivity times λ is 20.9 × 10⁻¹⁶ Ω m² in the ab plane and 125 along c, with a harmonic mean of 29.0."]}, "run_times": {"this_property": ["r²SCAN+rVV10 single point with band energies, 3 runs (13 atoms, 162 k-points): from 9 s (bands at 32 k-points) to 30 s (bands at 320 k-points) on 16 vCPUs (AMD EPYC), summing to 54 s.", "BoltzTraP2, band interpolation and Boltzmann transport, 2 runs (13 atoms, 5 bands): 2 s (32 irreducible k-points) and 2 s (80 irreducible k-points) on 4 vCPUs (AMD EPYC).", "Together these used 15 vCPU-minutes."]}}